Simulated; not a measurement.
{"formula": "Ag6Au", "space_group": "R-3m", "property": "pair of antisites", "of": {"defect": "Ag and Au on each other's sites", "charge": 0}, "method": {"name": "r²SCAN supercell, relaxed in a fixed cell", "program": "dft", "known_error": "It wasn't checked against measurement; in seven tests a larger cell changed it by up to 0.34 eV, and may change it by more where the two atoms aren't neighbours or leave their sites."}, "notes": ["Two nearby atoms of unlike elements, from among Ag and Au, were exchanged in a supercell of 49 atoms that repeats every 9.7 Å, and all atoms were relaxed in the fixed cell.", "An element's sites are numbered in the order in which the structure lists them.", "The values leave out spin–orbit coupling."], "structure": {"cell": {"a": 4.621, "c": 19.82}, "sites": [["Ag", "6c", 0, 0, 0.1425], ["Ag", "6c", 0, 0, 0.2853], ["Ag", "6c", 0, 0, 0.4289], ["Au", "3a", 0, 0, 0]], "relaxed_in": "r²SCAN", "starting_structure": "a calculated one from the Alexandria database"}, "values": {"energy_to_exchange_two_nearby_atoms_eV": 0.01}, "ground_state": {"method": "r²SCAN", "program": "dft", "energy_above_hull_meV_per_atom": 35, "magnetic_order": "none"}, "notes_on_the_results": {"notes": ["The cheapest pair is Ag1–Au (2.82 Å), whose exchange takes 0.01 eV.", "The mean distance to the atoms that were nearest to each site goes from 2.83 to 2.83 Å with Au on Ag1's site and from 2.83 to 2.83 Å with Ag on Au's site.", "A learned potential (PET-OMat) gave DFT its first guesses, and found no other low minimum by pushing the atoms around this pair, leaving aside any in which it goes back. Also relaxed: Ag3–Au (3.27 Å), 0.04 eV higher; Ag2–Au (2.83 Å), 0.05 eV higher."]}, "run_times": {"this_property": ["The learned potential PET-OMat, relaxations of a supercell with an antisite pair (49 atoms, 3 defect positions): 23 s on 16 vCPUs (AMD EPYC).", "r²SCAN relaxation in a fixed cell, 4 runs (49 atoms, 3×3×3 k-mesh): from 3.4 min (2 steps) to 9.6 min (3 steps) on 16 vCPUs (AMD EPYC), summing to 26 min.", "r²SCAN single point, 9 runs (49 atoms): from 2.8 min (3×3×3 k-mesh, spin-polarised) to 43 min (175 k-points) on 16 vCPUs, summing to 2.2 h.", "r²SCAN single point, 2 runs (7 atoms): 8 s (189 k-points) and 44 s (1,225 k-points) on 4 vCPUs (Intel Xeon).", "Together these used 42 vCPU-hours.", "Its runs, timed or not, include those on the perfect crystal."]}}